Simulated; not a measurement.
{"subject": "Diffusion of one Na adatom on Ni(100)", "series": ["Adatoms on Ni(100), in which the adatom changes", "Na adatoms on metals' fcc (100) faces, in which the substrate's metal changes"], "substrate": "The cell has Ni₈₀ and one adatom, in 10.05 × 10.05 Å at 90°, and is 23.0 Å high. It was cut from the fcc crystal (a = 3.554 Å in RPBE), with close-packed rows along x, and its lowest 32 atoms are held. In RPBE the slab's moments of over 0.3 μB are all parallel. The clean slab was relaxed in each semilocal method, also from one random shake, which found nothing lower by over 0.02 eV. No other reconstruction was tried, whatever the real face does.", "method": {"RPBE": "Plane-wave PAW in the DFT code, with a cutoff of 420 eV (the middle of a smooth one), 3 × 3 k-points centred on Γ, Gaussian smearing of 0.15 eV extrapolated to zero, and a dipole correction. Spin is collinear, with a free moment. Each site and saddle is converged to 0.03 eV/Å on DFT's own forces, and each saddle's DFT curvature along its path is negative or nearly zero, unless a doubt says otherwise. Forces had an SCF tolerance of 1e-6 eV an atom, which is looser than the default. Each energy had the default, and the program's search for lower electronic states. In a magnetic slab that search keeps the order of the slab's moments.", "r²SCAN+rVV10": "Converged in the same way at its own lattice constant (-2.5%), with a cutoff of 510 eV. Its points began at RPBE's, and it had no search of its own for other sites or paths.", "search": "The learned potential PET-OMat-S v1.0.0, corrected to this case's 8 RPBE points, proposed the structures. From 5 unlike places it found 1 site and traced 1 path between sites, and 5 exchanges with one surface atom, of which DFT followed the lowest if it came within about 0.6 eV of the hops. Every energy here is DFT's, but which sites a saddle joins, and the stability of each point in other directions, rest on that corrected potential. An exchange that DFT didn't follow can still end far below the adatom's lowest site.", "left_out": "The energies have no zero-point or thermal part, and no spin–orbit coupling. The cell is neutral, and the surface has no defects but those named."}, "known_errors": ["Against 87 measured barriers on flat faces, mostly of metals, r²SCAN+rVV10's median error is 26% (0.08 eV), more often too high than too low, which misses our mark of 20%. Between cases that share an adatom or a substrate and differ by over 0.1 eV, it has the right order in 169 of 186 pairs, with a mean error of 47% of the mean difference. The measurements have errors too, and those of different laboratories sometimes differ severalfold. On the 67 that all three have, the median errors are 25% in r²SCAN+rVV10, 26% in PBEsol and 19% in RPBE.", "Against 26 measured adsorption energies of metal atoms, nearly all on metals, r²SCAN+rVV10's median error is 26% (0.53 eV; always guessing the measured median gives 15%), and it binds too strongly in 21. That misses our mark of 10%.", "A harder search from other starts, begun on another potential, was made for 24 random cases of this sort. It changed none of 31 barriers by over 0.03 eV, and 2 more had a value in only one of the searches. Rearranged structures are only met by chance, and it met one over 0.1 eV below the usual search's lowest in 1 of those cases. In one its lowest site was 1.6 eV (20%) higher.", "In 15 random cases on flat metals, two more layers with a finer k-mesh and more vacuum changed barriers by a mean of 0.01 eV (2% of their mean size) and at most 0.03 eV, and adsorption energies by a mean of 0.04 eV (1% or less of their mean size) and at most 0.14 eV. In 1 case the larger cell gave no barrier. In one more the two cells' lowest sites were unlike structures, 2.8 eV apart.", "In 11 random cases on flat metals, a wider cell changed barriers by a mean of 0.01 eV (3% of their mean size) and at most 0.07 eV, and adsorption energies by a mean of 0.04 eV (1% of their mean size) and at most 0.11 eV. In one more the two cells' lowest sites were unlike structures, 1.1 eV apart."], "meanings": "An adsorption energy is from the clean slab and the free atom, and is negative where the atom binds. A barrier for hopping is the highest saddle on the lowest route that was found from the adatom's lowest site to a copy of it, less that site's energy. A structure counts as rearranged, and not as a site, if an atom of the slab has left its place, or if the adatom lies over 2 Å below where it would touch the slab from above (by covalent radii).", "energies_eV": {"barrier for hopping, in the easiest direction": {"RPBE": 0.073, "r²SCAN+rVV10": 0.068}, "adsorption energy": {"RPBE": -1.998, "r²SCAN+rVV10": -2.48}}, "rates_per_second": {"about": "At 25, 100, 250 and 400 °C, for crossing one copy of that saddle from the site that its barrier counts from, by transition-state theory with no tunnelling or recrossing. Every method takes RPBE's prefactors, which treat the adatom alone, on a held slab, as a quantum harmonic oscillator. The prefactors haven't been checked against measurements, and an error of 0.1 eV in a barrier changes a rate 49-fold at 25 °C and 5.6-fold at 400 °C.", "hopping, in the easiest direction": {"prefactor": "1.8e12, 1.8e12, 1.8e12, 1.8e12 (from vibrations of 1.8, 1.8 and 5.0 THz at the site, and 1.8 and 5.2 THz across the saddle)", "RPBE": "1.0e11, 1.8e11, 3.5e11, 5.0e11", "r²SCAN+rVV10": "1.3e11, 2.1e11, 3.9e11, 5.5e11"}}, "routes_in_RPBE": {"barrier for hopping, in the easiest direction": "Routes of this height span the whole plane. On the corrected potential one of them has 1 move, of 2.5 Å, and advances by (2.5, 0.0) Å."}, "sites_and_saddles_in_RPBE": {"lowest site": {"place": "a fourfold hollow", "nearest_neighbours_A": "1 Ni at 2.98, 3 Ni at 2.99", "height_over_the_clean_slab's_outermost_atom_A": 2.39, "most_displaced_atom_of_the_slab": "Ni, by 0.02 Å", "adatom's_Bader_charge_e": 0.79, "adatom's_Hirshfeld_moment_muB_along_the_top_layer's": -0.05, "change_in_the_work_function_eV": -1.29, "atoms_around_the_adatom_A": "Na 0.00 0.00 0.00; Ni -1.25 -1.25 -2.40; Ni -1.25 1.26 -2.40; Ni 1.26 -1.25 -2.40; Ni 1.26 1.26 -2.40; Ni 0.01 0.01 -4.11"}, "saddle of the hop": {"energy_over_the_lowest_site_eV": 0.073, "place": "a bridge", "nearest_neighbours_A": "1 Ni at 2.81, 1 Ni at 2.82", "height_over_the_clean_slab's_outermost_atom_A": 2.46, "most_displaced_atom_of_the_slab": "Ni, by 0.06 Å", "adatom's_Bader_charge_e": 0.8, "adatom's_Hirshfeld_moment_muB_along_the_top_layer's": -0.05, "change_in_the_work_function_eV": -1.37, "adatom's_rough_share_of_the_motion_along_the_path": 1.0, "atoms_around_the_adatom_A": "Na 0.00 0.00 0.00; Ni -1.25 -0.01 -2.52; Ni 1.27 -0.01 -2.52; Ni -1.25 2.49 -2.45; Ni 1.26 2.49 -2.45; Ni -1.25 -2.50 -2.45; Ni 1.26 -2.50 -2.45"}}, "clean_surface": {"work_function_eV": {"RPBE": 4.72, "r²SCAN+rVV10": 5.06}, "top_layer's_d_band_centre_from_the_Fermi_level_eV": {"RPBE": {"Ni": -1.35}}, "largest_Hirshfeld_moment_of_an_atom_muB": {"RPBE": 0.75, "r²SCAN+rVV10": 0.79}}, "free_atom": {"moment_muB": {"RPBE": 1.0, "r²SCAN+rVV10": 1.0}}, "run_times": ["r²SCAN+rVV10 relaxation of a bulk metal in the DFT code (1 atoms): 9 s on 8 vCPUs (AMD EPYC).", "r²SCAN+rVV10 relaxation of a clean slab (80 atoms): 512 s on 16 vCPUs (AMD EPYC).", "RPBE relaxation of a bulk metal in the DFT code (1 atoms): 8 s on 8 vCPUs (AMD EPYC).", "RPBE relaxation of a clean slab, 2 runs (80 atoms): 27 to 224 s each on 16 vCPUs (AMD EPYC).", "search for sites and paths on the learned potential PET-OMat-S v1.0.0 (81 atoms): 157 s on 8 vCPUs (Intel Xeon).", "RPBE single points that steer the search in the DFT code, 2 runs (81 atoms): 15 to 17 s each on one H100.", "search for sites and paths on the learned potential PET-OMat-S v1.0.0, corrected to the DFT points so far, 2 runs (81 atoms): 97 to 180 s each on 8 vCPUs (Intel Xeon).", "RPBE points that settle a minimum, and its search for lower states, in the DFT code (81 atoms): 35 s on one H100.", "RPBE points that settle a saddle, and its search for lower states, in the DFT code (81 atoms): 30 s on one H100.", "RPBE single point of a clean slab, with the search for lower states, in the DFT code (80 atoms): 217 s on 16 vCPUs (AMD EPYC).", "RPBE states of a free atom in the DFT code (1 atoms): 10 s on 8 vCPUs (AMD EPYC).", "RPBE single points for the adatom's vibrations in the DFT code, 2 runs (81 atoms): 24 to 36 s each on one H100.", "r²SCAN+rVV10 single point of a clean slab, with the search for lower states, in the DFT code (80 atoms): 424 s on 16 vCPUs (AMD EPYC).", "r²SCAN+rVV10 states of a free atom in the DFT code (1 atoms): 128 s on 8 vCPUs (Intel Xeon).", "r²SCAN+rVV10 points that settle a minimum, and its search for lower states, in the DFT code (81 atoms): 45 s on one H100.", "r²SCAN+rVV10 points that settle a saddle, and its search for lower states, in the DFT code (81 atoms): 53 s on one H100."]}